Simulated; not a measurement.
{"film": "amorphous In–Ga–Zn oxide (In:Ga:Zn = 2:1:2)", "defect": "one added H", "series": "Added H atoms in amorphous In–Ga–Zn oxide (In:Ga:Zn = 2:1:2), from site to site", "method": "Plane-wave PAW DFT in our DFT code, at the one k-point (¼, ¼, ¼) and at the film's own fixed lattice. r²SCAN found the structures, with the middle of a smooth cutoff at 330 eV in the searches and then at 540 eV. HSE06, DD-PBE0 and HISS are single points at those structures, at 510 eV. DD-PBE0 has 1/ε∞ = 0.265 of exact exchange, by the film's calculated ε∞, and HISS is a double range-separated hybrid. An even number of electrons was relaxed without spin, and then tested for a lower magnetic state in r²SCAN, but in the hybrids only at saddles with a narrow gap. \"HSE06, relaxed\" is no single point, but has each structure converged again in HSE06. At each charge DFT relaxed starting structures about the site, and for a full shell that stayed there a learned potential proposed more. The lowest form at the site was taken, which needn't be the lowest in the cell. Where hops were searched, it then settled, step by step, into any lower minimum that it reaches with its electrons kept, either over less than 0.2 eV or, if that minimum is no hop away, by a way no higher than its lowest hop. Values are for the settled form unless they say otherwise. H was searched throughout one sphere, of radius 3.5 Å about an O, so its forms lie at different places. At +1 it's a hydroxyl. At −1 it was searched as H⁻ on metal, and separately as a hydroxyl beside two electrons that metals trap within 4.2 Å of the H, and a level takes the lower of those in each method unless it says otherwise. That second search mostly began by drawing two metals together as the O between them made way. It had no learned potential, hops or settling, so how fast its form arises is unknown, and charge 0 wasn't started from it. A hop moves an O or H by over 1.5 Å to another site, or changes what an H is bonded to. It keeps any trapped electrons at every minimum and saddle on its way, and in r²SCAN has a barrier back of at least 0.15 eV. Its barrier is r²SCAN's highest saddle over the start, with no zero-point energy or correction for images. Where it has several, those within 0.1 eV of that one were tested too, and some lower ones, as where its prefactor is large. Its rate adds the waiting time over any of them that lengthens the wait by a quarter or more in some method. An untested one may still be the slowest. A rate is along that one way, and counts no time in any minimum but the start. A hop's end may fall further. A single hop may be undone, so these aren't the activation energies of diffusion. Climbing-image nudged elastic bands (NEBs) ran towards the likeliest neighbouring minima. A saddle was sought at each hump, and any that converged was relaxed down both sides, until saddles, or NEBs with no hump, joined the two ends, or a few rounds had run. The lowest hops found are given, with each sort of end in turn. Rates are from harmonic transition-state theory with quantum modes and no thermal expansion, times Skodje and Truhlar's tunnelling factor for a parabolic barrier. A prefactor is one saddle's rate divided by exp(−barrier/kT), so it includes the zero-point energy, which the barrier leaves out. Every method's rate has r²SCAN's prefactor, in which any other mode within 15 cm⁻¹ of zero counts as 15. The modes are the whole cell's, at the lower cutoff. Structures and charges are r²SCAN's. In, Ga and Zn count as bonded to O within 2.65, 2.35 and 2.5 Å, and to H within 2.45, 2.2 and 2.25. A bond to O is broken or made if it passes that by 0.15 Å on both sides. Coordinates are in Å from the O, the vacant site, the H or the middle of two H.", "film's_making": "The film is modelled by 7 cubic, periodic and stoichiometric cells of 161 atoms, with no surface and no hydrogen of their own. A learned potential cooled each from a melt, at 10 K/ps from 1,900 to 700 K, at no pressure. 1 more of this film's cells was dropped for beginning to crystallise. r²SCAN relaxed the cells to zero pressure, though a cube keeps a shear stress of about 1 GPa, and aged them: it put a vacancy (neutral, and +2) or a proton at each O, or a hydride beside each metal atom, relaxed, undid that and relaxed again, and kept any form that was over 0.04 eV lower with no O–O or metal–metal bond. A wider search can still find lower ones. A sputtered or ALD film isn't made so, and its structure may differ.", "known_errors": "At 34 sites r²SCAN's search was repeated with twice the effort and another seed. Of their 50 lowest barriers, 37 stayed within 0.05 eV. The rest moved by a median of 24%, and three several-fold, mostly as the defect began in another form. At the full cutoff and with opposite finite differences, 12 hops' r²SCAN prefactors moved by 0.08 of a decade (root mean square; 20%), but the harmonic approximation itself wasn't tested. Converged again in cells eight times as large, in r²SCAN at the lower cutoff, 61 barriers moved by 0.10 eV (root mean square; 12% of their mean), and most where the defect rearranges the film widely. Nine more had saddles whose filled level lay over r²SCAN's conduction edge or within 0.3 eV of it, and at least four of those ionised. Even with their electrons kept at the defect, the nine fell by 25% on average (17% in HSE06 at those structures), and two by over 75%. At the same structures, 31 r²SCAN barriers differed in VASP by 0.05 eV (root mean square; 6%). Against the RPA at the same structures, 36 barriers of defects with H were on average 12% lower in r²SCAN, and 7 to 8% in HSE06 and DD-PBE0, while HISS's scattered by 12%. For 24 of bare vacancies, the root mean square difference was 5% in HSE06 and DD-PBE0, 10% in r²SCAN and 14% in HISS. ", "lab_check": "We found no measurement of single hops in a film, or of H⁻'s, so only H⁺'s long-range diffusion was tested. For H⁺ in crystalline In₂O₃, HSE06's diffusivity at 450 °C was 6 times the measured one, within our bar of 30 times, but its activation energy was 44% (0.21 eV) too high, which misses our bar of 25%. In amorphous InGaZnO₄, HSE06's diffusivity (a geometric mean of eight cells) was off from four measured ones by a factor of 12 (from the logarithms' root mean square), within the bar of 30, being about 12 times too low at 100 °C and 19 times too high at 400. Its activation energy was 54% (0.44 eV) over the slope through those four, which misses the bar of 25%, and the other methods' were 46 to 68% over. The search was widened after the first comparison, in which HSE06 had a factor of 14 and 61%. The four are from one study, by way of a later paper's figure, of films rich in H whose ratio we took to be 1:1:1, and don't lie on one line: deuterium's slope up to 200 °C is 0.89 eV, and H's from 300 °C is 1.29. In crystalline ZnO, where we set no bar as measured slopes disagree, HSE06's diffusivity at 300 °C was about 85 times two measured ones, which traps may lower. Models of films' anneals and transistors' drift that were built on like calculations have missed their tests against measurements.", "cell": {"atoms": "In28 Ga14 Zn28 O91", "side_Å": 12.74, "film's_density_g/cm³": 6.03}, "site": "cell 1, site 81, an O that was chosen at random, apart from its cell's others", "charges": [{"charge": "+1", "start": {"hydrogen_is": "a hydroxyl", "hydrogen": [{"nearest_O_Å": 0.982, "next_O_Å": 1.82, "between_those_O_Å": 2.73, "nearest_O's_metals": "Zn at 2.11 Å (4 O), In at 2.28 Å (5 O), In at 2.48 Å (5 O)", "Bader_charge_e": 0.59}]}, "search": "14 relaxations at neighbouring places, 20 NEBs and 24 saddles", "hops": [{"hop": "the proton moves to another O", "saddles_on_the_way": 2, "H_moves_Å": [3.51], "film's_change": {"furthest_move": "Zn by 1.02 Å", "move_over_0.5_Å": "1 Zn", "bonds_broken": "1 Ga–O and 1 Zn–O", "bonds_made": "1 Ga–O and 1 Zn–O"}, "saddle": {"its_unstable_mode_moves_most": "H", "hydrogen": [{"nearest_O_Å": 1.143, "next_O_Å": 1.3, "between_those_O_Å": 2.4, "nearest_O's_metals": "Zn at 2.13 Å (4 O), In at 2.22 Å (5 O), In at 2.26 Å (5 O)", "Bader_charge_e": 0.59}], "atoms_within_3.5_Å_of_the_moving_H_xyz": "H 0.00 0.00 0.00; O 0.51 -0.47 0.91; O -0.84 0.08 -1.00; In -0.19 -2.18 -0.33; In -0.83 0.89 2.11; In -0.47 2.02 -1.85; Zn 2.63 -0.30 0.95; Zn -2.77 0.56 -0.59; O 2.66 1.45 0.27; O -0.26 2.80 1.43; O -2.74 0.89 1.34; O 1.51 1.87 -2.46", "imaginary_wavenumber_cm⁻¹": 667}, "end": {"hydrogen_is": "a hydroxyl", "hydrogen": [{"nearest_O_Å": 0.99, "next_O_Å": 1.77, "between_those_O_Å": 2.73, "nearest_O's_metals": "In at 2.17 Å (5 O), In at 2.21 Å (5 O)", "Bader_charge_e": 0.6}]}, "end_over_the_start_eV": {"r²SCAN": 0.11, "HSE06": 0.14, "DD-PBE0": 0.14, "HISS": 0.13, "HSE06, relaxed": 0.14}, "barrier_eV": {"r²SCAN": 0.6, "HSE06": 0.62, "DD-PBE0": 0.63, "HISS": 0.69, "HSE06, relaxed": 0.63}, "barrier's_range_across_methods": {"eV": 0.09, "percent_of_their_mean": 14}, "zero-point_change_eV": -0.12, "other_saddles_that_slow_it": [{"over_r²SCAN's_highest_eV": {"r²SCAN": -0.12, "HSE06": -0.17, "DD-PBE0": -0.19, "HISS": -0.27}, "imaginary_wavenumber_cm⁻¹": 251, "zero-point_change_eV": -0.02, "prefactor_THz": {"100 °C": 24.0, "250 °C": 24.0, "400 °C": 25.0}}], "rates": {"100 °C": {"prefactor_THz": 270.0, "log10_of_the_rate_per_second": {"r²SCAN": 6.2, "HSE06": 6.0, "DD-PBE0": 5.8, "HISS": 5.1, "HSE06, relaxed": 5.9}, "range_in_decades": 1.1, "H's_rate_over_D's": 3.2}, "250 °C": {"prefactor_THz": 97.0, "log10_of_the_rate_per_second": {"r²SCAN": 8.1, "HSE06": 7.9, "DD-PBE0": 7.8, "HISS": 7.3, "HSE06, relaxed": 7.9}, "range_in_decades": 0.8, "H's_rate_over_D's": 2.3}, "400 °C": {"prefactor_THz": 57.0, "log10_of_the_rate_per_second": {"r²SCAN": 9.1, "HSE06": 9.0, "DD-PBE0": 9.0, "HISS": 8.6, "HSE06, relaxed": 9.0}, "range_in_decades": 0.6, "H's_rate_over_D's": 2.0}}, "notes": ["Its rates, and H's over D's (in r²SCAN), count the other saddle given too, while the barrier and the prefactor beside them are those of r²SCAN's highest alone. A height over it is from single points at both saddles, as the search left them, with spin tested only at a narrow gap. Relaxed HSE06 takes HSE06's."]}, {"hop": "the proton moves to another O", "saddles_on_the_way": 3, "H_moves_Å": [3.74], "film's_change": {"furthest_move": "O by 0.72 Å", "move_over_0.5_Å": "2 O", "bonds_broken": "1 In–O, 1 Ga–O and 1 Zn–O", "bonds_made": "1 In–O and 1 Zn–O"}, "saddle": {"its_unstable_mode_moves_most": "H", "hydrogen": [{"nearest_O_Å": 1.159, "next_O_Å": 1.35, "between_those_O_Å": 2.5, "nearest_O's_metals": "Zn at 1.96 Å (4 O), In at 2.15 Å (5 O), In at 2.29 Å (6 O)", "Bader_charge_e": 0.61}], "atoms_within_3.5_Å_of_the_moving_H_xyz": "H 0.00 0.00 0.00; O 1.03 0.35 0.39; O -1.23 -0.42 -0.35; Zn 1.54 -1.36 1.20; O -0.44 -1.81 1.58; O 0.39 0.99 -2.34; In -1.63 1.11 -1.66; In -2.04 -0.23 1.71; In 0.64 1.86 1.88; O -1.47 1.83 1.71; In 2.56 0.47 -1.31; In -1.17 -2.92 -0.05; O 1.83 -1.45 -2.12; Ga 0.56 -0.66 -3.25", "imaginary_wavenumber_cm⁻¹": 680}, "end": {"hydrogen_is": "a hydroxyl", "hydrogen": [{"nearest_O_Å": 0.983, "next_O_Å": 1.85, "between_those_O_Å": 2.72, "nearest_O's_metals": "Zn at 1.99 Å (4 O), In at 2.19 Å (5 O), In at 2.36 Å (5 O)", "Bader_charge_e": 0.6}]}, "end_over_the_start_eV": {"r²SCAN": 0.24, "HSE06": 0.38, "DD-PBE0": 0.39, "HISS": 0.57, "HSE06, relaxed": 0.37}, "barrier_eV": {"r²SCAN": 0.66, "HSE06": 0.79, "DD-PBE0": 0.81, "HISS": 1.01, "HSE06, relaxed": 0.77}, "barrier's_range_across_methods": {"eV": 0.34, "percent_of_their_mean": 43}, "zero-point_change_eV": -0.15, "rates": {"100 °C": {"prefactor_THz": 530.0, "log10_of_the_rate_per_second": {"r²SCAN": 5.8, "HSE06": 4.0, "DD-PBE0": 3.8, "HISS": 1.1, "HSE06, relaxed": 4.4}, "range_in_decades": 4.7, "H's_rate_over_D's": 3.7}, "250 °C": {"prefactor_THz": 150.0, "log10_of_the_rate_per_second": {"r²SCAN": 7.8, "HSE06": 6.5, "DD-PBE0": 6.4, "HISS": 4.5, "HSE06, relaxed": 6.8}, "range_in_decades": 3.3, "H's_rate_over_D's": 2.6}, "400 °C": {"prefactor_THz": 77.0, "log10_of_the_rate_per_second": {"r²SCAN": 8.9, "HSE06": 8.0, "DD-PBE0": 7.8, "HISS": 6.4, "HSE06, relaxed": 8.1}, "range_in_decades": 2.6, "H's_rate_over_D's": 2.1}}}, {"hop": "the proton moves to another O", "saddles_on_the_way": 1, "H_moves_Å": [1.79], "film's_change": {"furthest_move": "O by 0.66 Å", "move_over_0.5_Å": "2 O", "bonds_made": "2 In–O"}, "saddle": {"its_unstable_mode_moves_most": "H", "hydrogen": [{"nearest_O_Å": 1.19, "next_O_Å": 1.28, "between_those_O_Å": 2.4, "nearest_O's_metals": "Zn at 1.96 Å (4 O), Zn at 2.03 Å (4 O), In at 2.18 Å (5 O)", "Bader_charge_e": 0.6}], "atoms_within_3.5_Å_of_the_moving_H_xyz": "H 0.00 0.00 0.00; O -0.22 -1.14 0.23; O 0.52 1.14 0.29; In 1.68 -0.75 1.22; Zn -1.30 1.85 0.85; Zn -1.84 -1.09 1.34; Zn -0.47 -2.44 -1.31; O -0.66 -1.03 -2.80; O -2.80 0.63 1.12; O 1.74 0.98 -2.47; In 1.14 3.14 -0.39; O 2.93 -1.73 -0.07; In -1.98 0.66 -2.80", "imaginary_wavenumber_cm⁻¹": 1050}, "end": {"hydrogen_is": "a hydroxyl", "hydrogen": [{"nearest_O_Å": 0.974, "next_O_Å": 2.21, "between_those_O_Å": 2.81, "nearest_O's_metals": "Zn at 2.02 Å (4 O), Zn at 2.11 Å (4 O), In at 2.26 Å (5 O)", "Bader_charge_e": 0.58}]}, "end_over_the_start_eV": {"r²SCAN": 0.59, "HSE06": 0.7, "DD-PBE0": 0.71, "HISS": 0.83, "HSE06, relaxed": 0.7}, "barrier_eV": {"r²SCAN": 0.86, "HSE06": 0.91, "DD-PBE0": 0.92, "HISS": 1.04, "HSE06, relaxed": 0.91}, "barrier's_range_across_methods": {"eV": 0.18, "percent_of_their_mean": 19}, "zero-point_change_eV": -0.14, "rates": {"100 °C": {"prefactor_THz": 1300.0, "log10_of_the_rate_per_second": {"r²SCAN": 3.6, "HSE06": 2.9, "DD-PBE0": 2.7, "HISS": 1.1, "HSE06, relaxed": 2.8}, "range_in_decades": 2.4, "H's_rate_over_D's": 4.9}, "250 °C": {"prefactor_THz": 330.0, "log10_of_the_rate_per_second": {"r²SCAN": 6.3, "HSE06": 5.8, "DD-PBE0": 5.6, "HISS": 4.5, "HSE06, relaxed": 5.7}, "range_in_decades": 1.7, "H's_rate_over_D's": 3.1}, "400 °C": {"prefactor_THz": 170.0, "log10_of_the_rate_per_second": {"r²SCAN": 7.8, "HSE06": 7.4, "DD-PBE0": 7.3, "HISS": 6.5, "HSE06, relaxed": 7.4}, "range_in_decades": 1.4, "H's_rate_over_D's": 2.4}}}]}, {"charge": "−1", "start": {"hydrogen_is": "H on metal", "hydrogen": [{"nearest_O_Å": 2.542, "its_metals": "Zn at 1.83 Å (4 O), In at 1.88 Å (5 O)", "Bader_charge_e": -0.43}]}, "search": "22 relaxations at neighbouring places, 18 NEBs and 19 saddles", "ionising": "It can give electrons to the conduction band, as it becomes a hydroxyl. In r²SCAN the lowest such way found has its top 0.81 eV over the start. That is only an upper bound, and has no rate, since the band lies well over its true edge at this k-point.", "hops": [{"hop": "H moves among the metals", "saddles_on_the_way": 4, "H_moves_Å": [3.9], "film's_change": {"furthest_move": "Zn by 1.02 Å", "move_over_0.5_Å": "1 Zn and 2 O", "bonds_broken": "1 Zn–O", "bonds_made": "1 In–O and 1 Zn–O"}, "saddle": {"its_unstable_mode_moves_most": "H", "hydrogen": [{"nearest_O_Å": 2.419, "its_metals": "Zn at 1.88 Å (3 O), In at 1.99 Å (4 O)", "Bader_charge_e": -0.44}], "atoms_within_3.5_Å_of_the_moving_H_xyz": "H 0.00 0.00 0.00; Zn 0.60 -1.77 -0.22; In -0.96 0.96 -1.45; Zn -0.79 -0.52 2.21; O 0.42 -0.28 -2.36; O 0.82 -1.49 1.74; O -2.57 -0.15 -0.68; O -1.80 1.15 1.97; Zn -0.32 2.40 1.68; O 1.66 1.86 1.63; In 2.54 -0.37 2.13; O -1.40 2.92 -0.88; In 2.55 -0.47 -2.20; O 2.25 -2.30 -1.17; O 2.71 1.54 -1.57", "imaginary_wavenumber_cm⁻¹": 158}, "end": {"hydrogen_is": "H on metal", "hydrogen": [{"nearest_O_Å": 2.509, "its_metals": "Zn at 1.67 Å (4 O), In at 2.29 Å (5 O)", "Bader_charge_e": -0.46}]}, "end_over_the_start_eV": {"r²SCAN": 0.49, "HSE06": 0.49, "DD-PBE0": 0.49, "HISS": 0.56, "HSE06, relaxed": 0.45}, "barrier_eV": {"r²SCAN": 0.79, "HSE06": 0.74, "DD-PBE0": 0.74, "HISS": 0.81, "HSE06, relaxed": 0.72}, "barrier's_range_across_methods": {"eV": 0.1, "percent_of_their_mean": 13}, "zero-point_change_eV": -0.06, "other_saddles_that_slow_it": [{"over_r²SCAN's_highest_eV": {"r²SCAN": -0.04, "HSE06": -0.01, "DD-PBE0": -0.02, "HISS": -0.09}, "imaginary_wavenumber_cm⁻¹": 147, "zero-point_change_eV": -0.02, "prefactor_THz": {"100 °C": 78.0, "250 °C": 80.0, "400 °C": 82.0}}], "rates": {"100 °C": {"prefactor_THz": 220.0, "log10_of_the_rate_per_second": {"r²SCAN": 3.4, "HSE06": 3.9, "DD-PBE0": 3.9, "HISS": 3.3, "HSE06, relaxed": 4.2}, "range_in_decades": 0.9, "H's_rate_over_D's": 1.2}, "250 °C": {"prefactor_THz": 170.0, "log10_of_the_rate_per_second": {"r²SCAN": 6.3, "HSE06": 6.7, "DD-PBE0": 6.7, "HISS": 6.3, "HSE06, relaxed": 6.9}, "range_in_decades": 0.6, "H's_rate_over_D's": 1.2}, "400 °C": {"prefactor_THz": 150.0, "log10_of_the_rate_per_second": {"r²SCAN": 7.9, "HSE06": 8.2, "DD-PBE0": 8.2, "HISS": 7.9, "HSE06, relaxed": 8.4}, "range_in_decades": 0.5, "H's_rate_over_D's": 1.1}}, "notes": ["Its rates, and H's over D's (in r²SCAN), count the other saddle given too, while the barrier and the prefactor beside them are those of r²SCAN's highest alone. A height over it is from single points at both saddles, as the search left them, with spin tested only at a narrow gap. Relaxed HSE06 takes HSE06's."]}, {"hop": "H moves among the metals", "saddles_on_the_way": 4, "H_moves_Å": [2.77], "film's_change": {"furthest_move": "Zn by 1.13 Å", "move_over_0.5_Å": "2 Zn, 2 O and 1 In", "bonds_broken": "2 In–O and 3 Zn–O", "bonds_made": "1 In–O and 2 Zn–O"}, "saddle": {"its_unstable_mode_moves_most": "H", "hydrogen": [{"nearest_O_Å": 2.395, "its_metals": "Zn at 1.65 Å (3 O), In at 2.20 Å (5 O)", "Bader_charge_e": -0.43}], "atoms_within_3.5_Å_of_the_moving_H_xyz": "H 0.00 0.00 0.00; Zn -0.28 -1.60 0.25; In 1.40 -0.15 -1.69; O -0.63 0.39 -2.28; O -0.30 -1.22 2.19; O 1.30 -2.11 -0.86; O 1.66 1.91 -1.24; In 1.43 -0.04 2.44; In -2.08 1.49 -1.44; O 0.57 2.18 1.96; O 2.84 -0.89 1.21; Zn -1.88 -0.23 2.64; O -3.43 0.24 -0.40", "imaginary_wavenumber_cm⁻¹": 76}, "end": {"hydrogen_is": "H on metal", "hydrogen": [{"nearest_O_Å": 2.488, "its_metals": "In at 1.88 Å (4 O), In at 2.09 Å (5 O)", "Bader_charge_e": -0.44}]}, "end_over_the_start_eV": {"r²SCAN": 0.48, "HSE06": 0.43, "DD-PBE0": 0.44, "HISS": 0.47, "HSE06, relaxed": 0.41}, "barrier_eV": {"r²SCAN": 0.88, "HSE06": 0.89, "DD-PBE0": 0.89, "HISS": 0.92, "HSE06, relaxed": 0.86}, "barrier's_range_across_methods": {"eV": 0.05, "percent_of_their_mean": 6}, "zero-point_change_eV": -0.02, "rates": {"100 °C": {"prefactor_THz": 69.0, "log10_of_the_rate_per_second": {"r²SCAN": 2.0, "HSE06": 1.9, "DD-PBE0": 1.9, "HISS": 1.5, "HSE06, relaxed": 2.2}, "range_in_decades": 0.7, "H's_rate_over_D's": 1.0}, "250 °C": {"prefactor_THz": 68.0, "log10_of_the_rate_per_second": {"r²SCAN": 5.4, "HSE06": 5.3, "DD-PBE0": 5.3, "HISS": 5.0, "HSE06, relaxed": 5.5}, "range_in_decades": 0.5, "H's_rate_over_D's": 1.0}, "400 °C": {"prefactor_THz": 68.0, "log10_of_the_rate_per_second": {"r²SCAN": 7.3, "HSE06": 7.2, "DD-PBE0": 7.2, "HISS": 7.0, "HSE06, relaxed": 7.4}, "range_in_decades": 0.4, "H's_rate_over_D's": 1.0}}}]}], "note_on_the_runs": "A run of rough relaxations has up to four, with the time of all and the steps of the longest.", "run_times": ["rough r²SCAN relaxations of a search, in our DFT code, 10 runs (162 atoms): 119 to 420 s each on 8 vCPUs (AMD EPYC).", "rough r²SCAN bands, with their saddles and descents, in our DFT code, 38 runs (162 atoms): 199 to 2,297 s each on 8 vCPUs (AMD EPYC, Intel Xeon).", "r²SCAN saddle search and single point, in our DFT code, 6 runs (162 atoms): 250 to 329 s each on 8 vCPUs (AMD EPYC, Intel Xeon).", "single points in HSE06, DD-PBE0, HISS, with the search for lower states, in our DFT code, 10 runs (162 atoms): 35 to 50 s each on one H200.", "HSE06 saddle search and single point, in our DFT code, 5 runs (162 atoms): 26 to 79 s each on one H200.", "r²SCAN relaxation and single point, in our DFT code, 5 runs (162 atoms): 214 to 292 s each on 8 vCPUs (AMD EPYC).", "HSE06 relaxation and single point, in our DFT code, 5 runs (162 atoms): 20 to 24 s each on one H200.", "the whole cell's rough r²SCAN force constants, by finite differences, in our DFT code, 7 runs (162 atoms): 144 to 201 s each on one H200.", "the whole cell's rough r²SCAN force constants, by finite differences, in our DFT code, 2 runs (162 atoms): 159 to 176 s each on one H100.", "single points in r²SCAN, HSE06, DD-PBE0, HISS, with the search for lower states, in our DFT code, 6 runs (162 atoms): 41 to 84 s each on one H100."]}